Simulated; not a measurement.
{"formula": "TlMoCl6", "space_group": "R-3m", "property": "effective masses", "method": {"name": "r²SCAN+U+rVV10 without spin–orbit coupling or phonons, as the bare bands' conductivity masses, averaged over each edge's carriers at 300 K", "program": "The DFT code and BoltzTraP2 26.3.1"}, "notes": ["A carrier's mass is the harmonic mean over directions.", "The distance to the next band is the least at one k-point, among the states within 0.1 eV of the edge.", "A density-of-states mass is that of one band with both spins which would hold as many carriers.", "Spin–orbit coupling on its heavy atoms can change the masses markedly.", "The moments are held in their order, which a real crystal may have lost at 300 K. Another order, even of nearly the same energy, can halve or double a heavy mass.", "These masses can depend strongly on the U, and with the same U two codes differed by a quarter in one of our tests. Real carriers in such a crystal may hop as small polarons, which are left out.", "Coordinates of k are in the reciprocal axes of the conventional cell.", "The remaining notes are on the crystal's structure and ground state.", "r²SCAN+U+rVV10 can choose the wrong magnetic order, or give one to a crystal that really has none."], "caution": "Some of these results are doubtful; see the notes after them.", "values": {"electron_mass_mₑ": 4.3, "electron_masses_by_direction_mₑ": {"in the ab plane": 4.1, "along c": 4.9}, "electron_density_of_states_mass_mₑ": 7.7, "effective_density_of_conduction_states_at_300_K_per_cm3": 5.4e+20, "conduction_bottom_at": "zone-boundary point k = (0.5, 0, 0.5)", "distance_to_the_next_conduction_band_of_its_spin_eV": 0.0, "distance_to_the_conduction_bottom_of_the_other_spin_eV": 0.76, "hole_mass_mₑ": 1.5, "hole_masses_by_direction_mₑ": {"in the ab plane": 1.9, "along c": 1.0}, "hole_density_of_states_mass_mₑ": 1.4, "effective_density_of_valence_states_at_300_K_per_cm3": 4.2e+19, "valence_top_at": "near k = (0, 0, 0.92)", "distance_to_the_next_valence_band_of_its_spin_eV": 0.51, "distance_to_the_valence_top_of_the_other_spin_eV": 0.44}, "structure": {"cell": {"a": 9.298, "c": 8.413}, "sites": [["Tl", "3a", 0, 0, 0], ["Mo", "3b", 0, 0, 0.5], ["Cl", "18h", 0.1184, 0.8816, 0.6605]], "relaxed_in": "r²SCAN+U+rVV10 (U = 2.7 eV on Mo)", "starting_structure": "a calculated one, made by putting other elements into a structure from the Materials Project or the Crystallography Open Database and relaxing it with the learned potential PET-OMat"}, "ground_state": {"method": "r²SCAN+U+rVV10", "program": "dft", "energy_above_hull_meV_per_atom": 113, "magnetic_order": "ferromagnetic", "kind_of_order_is_decided_in_this_method": false}, "notes_on_the_results": {"notes": ["The remaining notes are on the crystal's structure and ground state.", "The crystal's strongest bonds, judged by their lengths, formed chains before its relaxation, and now form a three-dimensional network.", "The crystal lies 113 meV per atom above another structure of this formula, one from our own calculations in space group R3.", "The magnetic order is undecided, since the lowest states are too close to rank with confidence.", "The gap depends on the order: in r²SCAN+U+rVV10 and on the same k-points, another state, with opposed spins and no net moment, has a gap that is 0.21 eV wider.", "The gap in r²SCAN+U+rVV10 may be too narrow, but a U on Mo or W can also open a gap in a crystal that is really a metal."], "on_the_method": {"known_error": "We have no test on magnets or on bands as narrow as its electrons', whose masses depend strongly on the functional and the U, and whose real carriers often hop as small polarons."}}, "run_times": {"this_property": ["r²SCAN+U+rVV10 single point with band energies, 6 runs (8 atoms, 256 k-points, spin-polarised): from 11 s (bands at 40 k-points) to 39 s (bands at 320 k-points) on 16 vCPUs (Intel Xeon), summing to 2.1 min.", "r²SCAN+U+rVV10 single point with band energies (8 atoms, 256 k-points, bands at 1 k-point, spin-polarised): 20 s on 4 vCPUs (Intel Xeon).", "BoltzTraP2, band interpolation and Boltzmann transport (8 atoms, 5 bands, 535 irreducible k-points): 16 s on 4 vCPUs (AMD EPYC).", "Together these used 35 vCPU-minutes."]}}